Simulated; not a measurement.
{"formula": "W3Te2Se2S2", "space_group": "P3m1", "property": "relaxed structure and formation energy", "method": {"name": "r²SCAN+rVV10", "program": "our DFT code", "known_error": "On layered crystals in our tests, it missed measured formation enthalpies by 0.08 eV per atom and volumes by 1.9% on average. Its competing phases and elements may have used any of our builds. Put on one zero, their energies agreed within 0.13 meV per atom in nine of ten, but about one magnetic run in fifty ended in another state."}, "notes": ["The values with spin–orbit coupling rest on a further run, with no atom moved. All the others leave it out. In our tests on six compounds, our DFT code and VASP differed by 0.01 eV per atom on average in the coupling's effect on the formation energy. The states at the Fermi level that it has with the coupling are averaged over about 0.1 eV.", "The hull is built from a list of measured and predicted phases of these elements, in the same method. Most of those were relaxed by a learned potential and then loosely by DFT, which in a few left the potential's cell as it was.", "In our tests the cohesive energies of 22 transition metals missed by 0.4 eV per atom on average, and a compound carries its elements' errors in proportion.", "A label such as W1 counts that element's sites, in the structure's order."], "caution": "Some of these results are doubtful; see the notes after them.", "structure": {"cell": {"a": 3.323, "c": 20.614}, "sites": [["W", "1a", 0, 0, 0], ["W", "1a", 0, 0, 0.3559], ["W", "1b", "1/3", "2/3", 0.6634], ["Te", "1b", "1/3", "2/3", 0.0916], ["Te", "1b", "1/3", "2/3", 0.9083], ["Se", "1a", 0, 0, 0.583], ["Se", "1a", 0, 0, 0.7438], ["S", "1b", "1/3", "2/3", 0.2824], ["S", "1b", "1/3", "2/3", 0.4293]], "relaxed_in": "r²SCAN+rVV10", "before_relaxation": {"source": "a calculated one from the Alexandria database", "space_group": "P3m1", "cell": {"a": 3.346, "c": 22.705}, "sites": [["W", "1a", 0, 0, 0], ["W", "1a", 0, 0, 0.3579], ["W", "1b", "1/3", "2/3", 0.6677], ["Te", "1b", "1/3", "2/3", 0.084], ["Te", "1b", "1/3", "2/3", 0.916], ["Se", "1a", 0, 0, 0.594], ["Se", "1a", 0, 0, 0.7415], ["S", "1b", "1/3", "2/3", 0.291], ["S", "1b", "1/3", "2/3", 0.4249]]}}, "values": {"formation_energy_eV_per_atom": -0.467, "energy_above_hull_meV_per_atom": 81, "cohesive_energy_eV_per_atom": 5.11, "band_gap_eV": 0.06, "gap_is_direct": false, "least_direct_gap_eV": 0.14, "density_g_per_cm3": 8.66, "volume_Å3_per_atom": 21.91, "magnetic_order": "none", "formation_energy_with_spin_orbit_eV_per_atom": -0.441, "band_gap_with_spin_orbit_eV": 0.0, "states_at_fermi_level_with_spin_orbit_per_eV_per_atom": 0.04, "dimensions_of_bonding": 2, "is_polar": true, "nearest_neighbours_Å": {"W–S": 2.44, "W–Se": 2.54, "W–Te": 2.69}, "neighbours": {"W1": "6 Te at 2.69 Å and 6 W at 3.32 Å [WTe₆ trigonal prism]", "W2": "6 S at 2.44 Å and 6 W at 3.32 Å [WS₆ trigonal prism]", "W3": "6 Se at 2.54 Å and 6 W at 3.32 Å [WSe₆ trigonal prism]", "Te1 and Te2": "3 W at 2.69 Å", "Se1 and Se2": "3 W at 2.54 Å", "S1 and S2": "3 W at 2.44 Å"}, "lowest_mixture_of_other_formulas": [{"formula": "WS2", "space_group": "P6_3/mmc", "share_of_atoms": 0.333, "formation_energy_eV_per_atom": -0.916, "structure_is_from": "the Materials Project"}, {"formula": "WSe2", "space_group": "P6_3/mmc", "share_of_atoms": 0.333, "formation_energy_eV_per_atom": -0.614, "structure_is_from": "the Materials Project"}, {"formula": "WTe2", "space_group": "Pmn2_1", "share_of_atoms": 0.333, "formation_energy_eV_per_atom": -0.115, "structure_is_from": "the Materials Project"}], "energy_above_that_mixture_meV_per_atom": 81}, "notes_on_the_results": {"notes": ["A learned potential took the relaxation's first steps, and DFT finished it. Its relaxation looked for no distortion of lower symmetry, except any that an order of spins or orbitals brings. A separate calculation of its harmonic phonons, in the same method, gave an imaginary mode. That may mean that the crystal would distort at 0 K, but in a metal or a magnet it can also be only an error of that calculation. These values are for the structure as given.", "With a gap as narrow as this crystal's, r²SCAN+rVV10 can put the wrong valley lowest, as it does in Ge.", "Through its 6 Te, W1 shares edges with 6 W. Through its 6 S, W2 shares edges with 6 W. Through its 6 Se, W3 shares edges with 6 W.", "The strongest bonds, judged by their lengths, form layers, and the shortest contact between those is Se–S at 3.70 Å.", "The formation energy is relative to bcc W, trigonal Te, trigonal Se and orthorhombic S₈.", "No lower state came from starting with parallel spins.", "The band gap is indirect, from L to K. The least direct gap lies at H.", "With spin–orbit coupling it has no gap, as the valence and conduction bands overlap by at least 0.03 eV.", "In r²SCAN+rVV10, a gap as narrow as this crystal's is often half the real one, or less."]}, "run_times": {"relaxation_and_ground_state": ["The learned potential PET-MAD, first guess at the structure, which DFT may not use (9 atoms): 10 s on 4 vCPUs (Intel Xeon).", "Our DFT code, r²SCAN+rVV10 single point, 6 runs (9 atoms): from 9 s (49 k-points, spin-polarised) to 17 s (225 k-points, spin-polarised, light settings) on 4 vCPUs (AMD EPYC), summing to 78 s.", "Our DFT code, r²SCAN+rVV10 relaxation, 3 runs (9 atoms): from 14 s (450 k-points, 4 steps) to 18 s (242 k-points, 5 steps) on 16 vCPUs (AMD EPYC), summing to 49 s.", "Our DFT code, r²SCAN+rVV10 single point with band energies (9 atoms, 288 k-points, bands at 174 k-points): 14 s on 16 vCPUs (AMD EPYC).", "Our DFT code, r²SCAN+rVV10 single point with band energies, 2 runs (9 atoms, 288 k-points): 15 s (bands at 21 k-points) and 19 s (bands at 31 k-points) on 4 vCPUs (AMD EPYC).", "Our DFT code, r²SCAN+rVV10+SOC single point with band energies (9 atoms, 200 k-points, bands at 11 k-points): 21 s on 16 vCPUs (AMD EPYC).", "Our DFT code, r²SCAN+rVV10+SOC single point with density of states (9 atoms, 144 k-points, 1,152-point k-mesh for the density of states): 2.0 min on 16 vCPUs (AMD EPYC).", "Together these used 63 vCPU-minutes."]}}